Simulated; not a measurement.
{"formula": "Pd7Cu2Au3", "space_group": "Fmmm", "property": "electric field gradients and quadrupole couplings", "method": {"name": "r²SCAN", "program": "our DFT code", "known_error": "These runs use's own PAW data, which differ from the ground state's."}, "notes": ["The gradients are for atoms at rest. Vzz is the tensor's principal value of largest size. A coupling is the size of eQVzz/h, for the isotope's tabulated quadrupole moment Q (Stone, IAEA, INDC(NDS)-0833, 2021). A site's number counts its element's sites in the structure's order.", "Spin–orbit coupling is left out, which can move the gradients at and beside Au. In our tests it moved some heavy elements' by next to nothing, and Bi's in Bi₂Se₃ by over half."], "caution": "Some of these results are doubtful; see the notes after them.", "structure": {"cell": {"a": 5.494, "b": 7.981, "c": 16.474}, "sites": [["Pd", "4a", 0, 0, 0], ["Pd", "8f", 0.25, 0.25, 0.25], ["Pd", "16j", 0.25, 0.25, 0.0852], ["Cu", "8i", 0, 0, 0.3338], ["Au", "4b", 0, 0, 0.5], ["Au", "8i", 0, 0, 0.1695]], "relaxed_in": "r²SCAN", "starting_structure": "a calculated one from the Alexandria database"}, "values": {"sites": {"Pd1": {"Vzz_1e21_V_per_m2": 0.84, "asymmetry": 0.06, "isotope": "105Pd", "quadrupole_coupling_size_MHz": 13.4, "highest_NQR_line_MHz": 4.0}, "Pd2": {"Vzz_1e21_V_per_m2": -2.71, "asymmetry": 0.06, "isotope": "105Pd", "quadrupole_coupling_size_MHz": 43.3, "highest_NQR_line_MHz": 13.0}, "Pd3": {"Vzz_1e21_V_per_m2": -3.18, "asymmetry": 0.03, "isotope": "105Pd", "quadrupole_coupling_size_MHz": 50.8, "highest_NQR_line_MHz": 15.2}, "Cu": {"Vzz_1e21_V_per_m2": -0.38, "asymmetry": 0.36, "isotope": "63Cu", "quadrupole_coupling_size_MHz": 2.04, "highest_NQR_line_MHz": 1.04}, "Au1": {"Vzz_1e21_V_per_m2": 4.31, "asymmetry": 0.22, "Vzz_axis": "along c (towards a neighbouring Cu)", "isotope": "197Au", "quadrupole_coupling_size_MHz": 57.0, "highest_NQR_line_MHz": 28.7}, "Au2": {"Vzz_1e21_V_per_m2": -5.36, "asymmetry": 0.58, "Vzz_axis": "along b", "isotope": "197Au", "quadrupole_coupling_size_MHz": 70.9, "highest_NQR_line_MHz": 37.4}}}, "ground_state": {"method": "r²SCAN", "program": "our DFT code", "energy_above_hull_meV_per_atom": 11, "magnetic_order": "none"}, "notes_on_the_results": {"notes": ["By Löwdin's projections in our DFT code, Au1's d orbitals hold 9.73 electrons, and dxy + dx²−y² − (dxz + dyz)/2 − dz² is −0.01, with z along the axis of Vzz; Au2's d orbitals hold 9.72 electrons, and dxy + dx²−y² − (dxz + dyz)/2 − dz² is 0.00, with z along the axis of Vzz. These counts move charge from anions to cations, so they compare only between sites with like neighbours, and to about 0.03 electron. A positive imbalance makes Vzz more positive, but uneven p orbitals, which aren't counted, often outweigh it.", "The gradient at Pd1, Pd2 and Pd3 is what is left of large parts that cancel. In our repeats of gradients over 0.3 × 10²¹ V/m² that passed our other checks, our DFT code's and VASP's sizes differed by over a quarter at 3 of 36 sites of Pd.", "The gradient at Au1 and Au2 is less sure than the known error says. Those of linear gold(I) were 11 to 38% too small, and those of square-planar gold(III) up to 1.9 mm/s off, most of all where the measured one is near zero.", "At Pd1, Pd2, Pd3 and Cu, a coarser mesh of k-points may change the gradient by up to a quarter, or by 0.04 × 10²¹ V/m² where it is small."]}, "run_times": {"this_property": ["Our DFT code, r²SCAN single point with electric field gradients (12 atoms, 1,080 k-points): 55 s on 4 vCPUs (Intel Xeon).", "Our DFT code, r²SCAN single point with electric field gradients on a coarser k-mesh as a check (12 atoms, 495 k-points): 37 s on 4 vCPUs (Intel Xeon).", "Our DFT code, r²SCAN single point (12 atoms, 495 k-points): 62 s on 4 vCPUs (AMD EPYC).", "Together these used 10 vCPU-minutes."]}}